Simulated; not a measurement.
{"material": "amorphous Al₆₄Na₂₆Si₁₀ oxide", "family": "silicate glasses and oxynitrides", "design": {"base": "Al", "second": "Na", "second_percent": 26, "third": "Si", "third_percent": 10, "fourth": null, "fourth_percent": 0, "nitrogen": 0}, "nominal_atomic_percent": {"Al": 27.95, "Na": 11.35, "O": 56.33, "Si": 4.37}, "method": "One cell of this glass, which learned potentials quenched from the melt and DFT then relaxed. One cell's values scatter about the glass's. Springs kept the hot anions from pairing. So fast a quench leaves more disorder than a real glass has, and the composition may really crystallise or unmix. VASP then calculated the cells in r²SCAN+rVV10 at one k-point, without spin. A cell counts as relaxed if no force is over 0.15 eV/Å. A learned potential proposes how the ions follow a strain or a field, and directions in which it slides are pinned. That can leave one cell's modulus a fifth too high. The moduli are Voigt's averages, an upper bound. Neighbours are counted within 1.32 times the cation's usual distance to its three nearest anions, and their means are over the cations. The mean bond length averages each kind of bond's median. The formation energy is from the elements' crystals and molecules, whose runs had their own cutoff and k-meshes, with no correction. The electrons' responses are plain r²SCAN's. The spectrum is of independent electrons on a finer mesh, with the empty bands raised by HSE06's shift. Tauc's line is fitted where α is 30,000 to 200,000 per cm, and no gap is given where it ends well below the cells' lowest transitions. The index is at 633 nm, from ε∞ in a finite field, with that spectrum's dispersion.", "check_against_measurements": {"summary": "Against measurements on dense films and bulk glasses of oxides and oxynitrides, this method's mean error, and its root-mean-square error in a change, were: density 1% low and 5% (45 cases); Young's modulus 18% low and 21% (29 cases); index 1% high and 3% (34 cases); dielectric constant κ 3% low and 37% (76 cases); Tauc gap 13% low and 23% (31 cases, and 1 with no value). Over amorphous materials of all sorts, they were 1% high and 2% for 50 bond lengths, and 1% high and 13% for 53 coordination numbers. No formation energy or thermal conductivity was compared.", "properties": {"density": {"bar": "met", "least_change_taken_as_resolved": "12%"}, "Young's modulus": {"bar": "missed, with an error in a change of 21% (23% among films), against a bar of 11% and 64% for predicting no change", "least_change_taken_as_resolved": "26%"}, "refractive index": {"bar": "missed, with an error in a change of 4.1% among films, against a bar of 3.5% and 19% for predicting no change", "least_change_taken_as_resolved": "7%"}, "dielectric constant κ": {"bar": "missed, with an error in a change of 37% (45% among films), against a bar of 15% and 90% for predicting no change", "least_change_taken_as_resolved": "45%"}, "Tauc gap": {"bar": "missed, with an error in a change of 23%, against a bar of 9% and 39% for predicting no change", "least_change_taken_as_resolved": "26%"}, "mean bond length": {"bar": "missed, with an error in a change of 2.7% among films, against a bar of 2% and 22% for predicting no change", "least_change_taken_as_resolved": "4%"}, "mean coordination number": {"bar": "missed, with an error in a change of 13% (15% among films), against a bar of 10% and 69% for predicting no change", "least_change_taken_as_resolved": "17%"}}}, "atoms_in_the_cell": {"Al": 28, "Na": 12, "O": 56, "Si": 4}, "density_g_per_cm3": 2.718, "youngs_modulus_gpa": 87.126, "mean_coordination": 4.523, "mean_bond_length_angstrom": 1.996, "formation_energy_ev_per_atom": -2.997, "static_dielectric_constant": 7.204, "refractive_index": 1.579, "tauc_gap_ev": 5.401, "bulk_modulus_gpa": 60.54, "shear_modulus_gpa": 34.57, "electronic_dielectric_constant": 2.458, "hse06_gap_between_levels_at_gamma_ev": 5.204, "failures": [], "structure_from_the_learned_potential": {"cubic_cell_side_angstrom": 10.809, "positions_angstrom": {"Al": [[10.077, 10.075, 5.529], [10.323, 4.188, 5.24], [1.535, 9.133, 4.399], [1.895, 8.707, 7.066], [8.932, 3.523, 0.847], [10.723, 9.831, 0.076], [10.329, 5.241, 10.122], [8.206, 6.438, 5.189], [5.14, 10.177, 10.647], [0.631, 0.294, 8.187], [10.658, 0.536, 2.576], [5.158, 7.003, 0.022], [3.868, 1.874, 1.202], [0.922, 2.161, 0.009], [6.039, 0.161, 8.064], [4.508, 8.064, 5.292], [5.302, 5.234, 5.275], [6.556, 2.42, 6.062], [2.415, 6.072, 8.963], [8.595, 4.206, 7.586], [1.276, 6.966, 0.939], [7.932, 10.309, 1.701], [0.585, 1.829, 5.359], [6.551, 1.818, 10.769], [4.011, 6.274, 2.778], [5.79, 8.133, 2.311], [0.929, 3.495, 8.082], [8.476, 2.286, 3.584]], "Na": [[6.183, 0.052, 4.329], [8.364, 8.91, 9.594], [2.496, 5.303, 5.872], [2.901, 9.423, 1.468], [5.318, 3.703, 8.437], [6.233, 4.076, 2.753], [3.591, 0.342, 6.726], [8.657, 1.227, 8.713], [5.472, 7.522, 8.024], [3.567, 4.508, 0.205], [10.237, 7.122, 7.337], [1.306, 4.057, 2.317]], "O": [[10.685, 0.647, 6.541], [7.395, 5.077, 8.523], [3.738, 1.783, 2.966], [1.238, 7.636, 3.577], [1.848, 7.13, 7.726], [8.377, 9.975, 5.36], [2.31, 1.362, 5.304], [2.954, 8.855, 5.632], [4.132, 5.018, 3.93], [9.869, 2.582, 4.661], [5.517, 3.82, 6.24], [4.503, 7.869, 3.516], [0.031, 10.216, 3.945], [9.362, 6.739, 9.364], [0.4, 0.631, 0.861], [0.503, 5.185, 4.232], [8.008, 2.689, 7.079], [5.114, 9.767, 8.957], [5.89, 9.019, 5.813], [6.972, 2.18, 4.371], [10.332, 10.276, 9.227], [1.102, 8.631, 0.498], [5.32, 2.805, 0.769], [8.538, 3.618, 2.498], [4.023, 6.348, 9.693], [4.999, 8.627, 0.735], [8.593, 5.092, 0.085], [9.207, 9.535, 0.856], [6.758, 7.067, 10.074], [2.533, 10.291, 3.44], [9.127, 5.128, 6.114], [8.02, 7.62, 6.515], [8.202, 2.296, 10.737], [10.785, 6.203, 1.855], [8.884, 0.805, 2.629], [5.702, 0.934, 6.532], [0.436, 8.84, 6.012], [2.356, 4.417, 8.378], [9.436, 7.008, 4.1], [4.531, 6.562, 6.163], [6.113, 1.535, 9.124], [0.714, 3.38, 6.324], [6.958, 9.282, 2.728], [7.479, 9.927, 7.781], [3.869, 0.325, 0.465], [6.761, 5.833, 4.522], [2.043, 10.171, 7.951], [0.883, 1.926, 8.982], [5.496, 6.384, 1.683], [10.184, 4.292, 8.535], [6.659, 0.107, 0.561], [1.134, 5.989, 10.236], [10.658, 3.587, 0.326], [1.019, 1.727, 3.285], [2.779, 6.305, 1.582], [2.42, 2.722, 0.659]], "Si": [[7.934, 6.035, 9.709], [7.432, 9.129, 6.358], [2.527, 1.077, 3.713], [0.015, 6.568, 3.438]]}}, "structure_relaxed_by_dft": {"cubic_cell_side_angstrom": 10.761, "positions_angstrom": {"Al": [[10.022, 10.035, 5.503], [10.271, 4.176, 5.198], [1.526, 9.097, 4.379], [1.873, 8.649, 7.04], [8.899, 3.517, 0.854], [10.683, 9.783, 0.074], [10.29, 5.226, 10.084], [8.16, 6.415, 5.158], [5.116, 10.13, 10.597], [0.627, 0.287, 8.156], [10.614, 0.543, 2.564], [5.131, 6.98, 0.021], [3.863, 1.876, 1.202], [0.926, 2.155, 0.011], [6.012, 0.159, 8.028], [4.472, 8.022, 5.277], [5.261, 5.196, 5.262], [6.517, 2.403, 6.042], [2.419, 6.029, 8.898], [8.552, 4.186, 7.553], [1.284, 6.931, 0.911], [7.902, 10.258, 1.714], [0.591, 1.83, 5.337], [6.534, 1.814, 10.726], [3.986, 6.227, 2.768], [5.765, 8.084, 2.314], [0.931, 3.482, 8.041], [8.428, 2.277, 3.576]], "Na": [[6.086, 0.069, 4.299], [8.317, 8.889, 9.574], [2.469, 5.249, 5.825], [2.896, 9.387, 1.476], [5.254, 3.674, 8.42], [6.203, 4.068, 2.742], [3.577, 0.298, 6.701], [8.629, 1.218, 8.678], [5.5, 7.46, 7.977], [3.56, 4.483, 0.172], [10.184, 7.073, 7.298], [1.343, 4.052, 2.307]], "O": [[10.647, 0.646, 6.516], [7.356, 5.075, 8.477], [3.758, 1.78, 2.964], [1.232, 7.61, 3.537], [1.807, 7.056, 7.658], [8.324, 9.952, 5.317], [2.318, 1.373, 5.3], [2.93, 8.822, 5.612], [4.091, 4.969, 3.919], [9.821, 2.562, 4.644], [5.484, 3.798, 6.236], [4.468, 7.822, 3.505], [0.034, 10.18, 3.926], [9.335, 6.729, 9.336], [0.411, 0.629, 0.856], [0.5, 5.163, 4.185], [7.974, 2.666, 7.046], [5.094, 9.705, 8.909], [5.845, 8.982, 5.797], [6.917, 2.174, 4.346], [10.265, 10.233, 9.187], [1.124, 8.595, 0.474], [5.313, 2.811, 0.772], [8.498, 3.618, 2.503], [4.017, 6.325, 9.628], [4.972, 8.594, 0.748], [8.544, 5.07, 0.087], [9.182, 9.484, 0.879], [6.731, 7.067, 10.035], [2.538, 10.25, 3.435], [9.078, 5.11, 6.08], [7.979, 7.591, 6.484], [8.184, 2.282, 10.691], [10.724, 6.183, 1.806], [8.842, 0.81, 2.617], [5.669, 0.918, 6.497], [0.419, 8.796, 5.987], [2.384, 4.364, 8.343], [9.378, 6.985, 4.061], [4.492, 6.523, 6.148], [6.075, 1.529, 9.09], [0.718, 3.387, 6.284], [6.922, 9.242, 2.742], [7.461, 9.895, 7.751], [3.851, 0.332, 0.459], [6.711, 5.805, 4.499], [2.032, 10.102, 7.943], [0.884, 1.917, 8.943], [5.475, 6.347, 1.677], [10.141, 4.28, 8.493], [6.637, 0.1, 0.564], [1.148, 5.952, 10.17], [10.62, 3.578, 0.326], [1.026, 1.735, 3.276], [2.77, 6.249, 1.559], [2.415, 2.721, 0.671]], "Si": [[7.903, 6.026, 9.671], [7.391, 9.103, 6.324], [2.536, 1.085, 3.709], [0.006, 6.545, 3.393]]}}, "run_times": ["melt and quench on the learned potential PET-MAD-S 1.6 (with VASP's single points, to correct its pressure), 6 runs (96 to 101 atoms): 6,817 to 8,461 s each on 4 vCPUs (AMD EPYC).", "r²SCAN+rVV10 relaxation in VASP, 6 runs (96 to 101 atoms): 495 to 886 s each on 16 vCPUs (AMD EPYC).", "r²SCAN response to a field in VASP, 4 runs (96 to 101 atoms): 461 to 948 s each on 16 vCPUs (AMD EPYC, Intel Xeon).", "r²SCAN+rVV10 force constants in VASP, 4 runs (96 to 101 atoms): 785 to 1,379 s each on 16 vCPUs (AMD EPYC, Intel Xeon).", "r²SCAN+rVV10 elastic constants in VASP, 6 runs (96 to 101 atoms): 1,448 to 2,076 s each on 16 vCPUs (AMD EPYC, Intel Xeon).", "HSE06 levels in VASP, 4 runs (96 to 101 atoms): 94 to 153 s each on 16 vCPUs (AMD EPYC, Intel Xeon).", "r²SCAN optical spectrum in VASP, 4 runs (96 to 101 atoms): 319 to 646 s each on 16 vCPUs (AMD EPYC, Intel Xeon)."]}